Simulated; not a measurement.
{"material": "amorphous SiO₂/largely crystalline HfO₂ with an oxide layer of 75% Lu and 25% Gd", "family": "dipole layers between amorphous silica and largely crystalline hafnia", "design": {"dopant": "Lu", "codopant": "Gd", "share": 25}, "added_cations_1e14_per_cm2": {"Gd": 1.81, "Lu": 5.44}, "method": "Learned potentials made this structure. NEP89 quenched the two films, and PET-MAD relaxed them, and then, with every mass set to 25 u, melted the middle of the stack at 5000 K, held it at 3200 K for 4.5 ps, cooled it to 1400 K in 9 ps and then to 100 K, and relaxed it. r²SCAN in VASP at 420 eV (PAW, Γ point, dipole correction) then relaxed it for up to 12 steps, towards 0.12 eV/Å. Atoms tagged 0 stayed where the potentials put them, and those tagged 2 moved as one body. A threshold shift is the vacuum step of a blank, which is the same stack with a layer of HfO₂, less this stack's. The learned potential is poor for open 4f shells, so it melted Y in place of Gd, and only the DFT relaxation tells the two apart. There Gd is trivalent, with its 4f electrons held in the core, so their levels are left out of the gap. Our DFT code has no PAW file of Eu, Gd or Yb with 4f in the core, so VASP calculated these cells. The undoped ones are our DFT code's.", "check_against_measurements": "This method missed its check: for six elements, differences between mean shifts were 0.32 V off, where 0.25 was allowed and predicting no change gives 0.44. That supports a large change's direction, and not its size. The other quantities are unchecked. Measured with Gd alone, in other stacks: about −0.35 V from a cap of unknown dose, though +0.11 V without the gate's silicon overlayer (Caraveo-Frescas et al., Applied Physics Letters, 2012). No measured shift was compared for Lu.", "limits": "There is no silicon channel, gate metal or fixed charge, and the layer was put at the interface by hand. The potentials have no explicit long-range electrostatics. PET-MAD's energies favour large dipoles more than r²SCAN's do, so it probably exaggerates differences between layers. The slab's free faces can set its gap. The melt's height is fixed by an assumed volume for each oxide, which the added thickness mostly repeats.", "note": "This is one small glass. Its step scatters from glass to glass by 0.6 to 1.2 V, depending on the layer, so only the mean of many is a prediction. A state's shares are of its weight inside VASP's PAW spheres, and another division would give other shares.", "zero_of_the_shifts": "The blank only adds HfO₂ to HfO₂, which should shift nothing, yet its vacuum step lies 0.26 ± 0.05 V from that of the stack with no layer, for an unknown cause. So the zero of these shifts is unsure by about that much, and those from the blank were mostly more negative than the measured ones.", "threshold_shift_of_all_cells_V": {"mean": -0.373, "standard_error": 0.072, "cells": 128, "mean_from_the_stack_with_no_layer": -0.108}, "r2SCAN": {"vacuum_step_hafnia_less_silica_eV": -1.548, "slab_gap_eV": 4.435, "highest_filled_state_shares": {"Si": 0.01, "O": 0.97, "Hf": 0.0, "Gd": 0.0, "Lu": 0.02}, "lowest_empty_state_shares": {"Si": 0.0, "O": 0.16, "Hf": 0.8, "Gd": 0.02, "Lu": 0.03}, "threshold_shift_V": -0.365, "largest_force_left_eV_per_angstrom": 0.224, "dopants": {"Gd": {"effective_coordination_number": 4.7, "oxygen_bond_angstrom": 2.266, "share_of_its_oxygens_on_Si": 0.2, "share_of_its_oxygens_on_Hf": 0.7}, "Lu": {"effective_coordination_number": 5.22, "oxygen_bond_angstrom": 2.188, "share_of_its_oxygens_on_Si": 0.44, "share_of_its_oxygens_on_Hf": 0.6}}, "Si_O_Si_bridges": 41, "oxygens_on_one_Si": 14, "O_O_bonds": 0}, "structure_from_the_learned_potentials": {"cell_angstrom": [10.5, 10.5, 29.0], "elements": "Si Si O O O O Si Si O Si Si Si O O Si O O O O O Si Si Si O Si Si O O Si Si O Si O O O O O Si Si O O O O O O O O O O O Si O Si O O O Si O O O Si O O O O O O O O Si Si O O O O O O O O Hf Hf O Hf Hf O O Hf O O Hf Hf O O O Hf O O O O O O O Hf O O Hf Hf Hf Hf O O Hf Hf O O O Hf Hf O O O O O O Hf O O Hf Hf O O O O Hf O O Hf O O O Hf O Hf O O O Gd O O O O Lu Lu O O O Lu O Gd O Lu Lu Lu O", "tags": "01010001011101111101010101100000111011110001101110110101101000011001101012222211222222211221121212121111111222211221222111212212121221111122111111111111111111111111", "positions_angstrom": [[0.085, 1.847, 6.242], [0.837, 7.748, 8.844], [5.733, 1.923, 8.904], [7.354, 2.008, 11.248], [9.48, 2.924, 5.61], [9.494, 8.159, 6.182], [8.336, 3.964, 6.237], [8.362, 1.506, 12.43], [6.788, 7.422, 5.952], [4.097, 2.509, 11.507], [6.987, 1.253, 9.78], [10.304, 8.289, 14.142], [6.843, 3.628, 5.663], [1.972, 6.464, 12.66], [2.3, 7.964, 13.233], [2.749, 2.497, 12.399], [5.341, 5.818, 13.561], [1.68, 0.811, 14.231], [8.656, 5.58, 6.133], [6.704, 3.957, 14.413], [0.212, 9.227, 6.533], [8.9, 4.664, 11.139], [4.4, 2.756, 8.509], [7.574, 4.649, 12.085], [8.275, 7.118, 6.614], [9.25, 6.853, 9.244], [10.291, 7.804, 10.143], [4.267, 8.167, 5.17], [3.259, 9.254, 5.92], [3.869, 7.798, 8.289], [1.657, 8.867, 5.809], [5.261, 3.991, 5.924], [8.077, 4.216, 18.222], [8.474, 5.881, 10.213], [2.384, 8.176, 17.584], [4.216, 2.88, 5.299], [6.254, 8.668, 13.126], [1.62, 7.647, 16.244], [6.193, 4.59, 12.946], [3.768, 3.049, 9.987], [1.594, 2.156, 5.692], [10.28, 0.24, 6.046], [2.362, 7.375, 8.717], [4.631, 8.055, 9.672], [4.549, 0.919, 11.713], [8.092, 7.309, 8.234], [8.384, 1.431, 8.986], [10.239, 6.678, 13.972], [5.156, 3.553, 12.229], [3.715, 9.208, 7.491], [8.156, 3.348, 14.95], [7.055, 9.52, 15.471], [5.203, 6.975, 5.849], [0.023, 4.409, 18.049], [8.313, 3.641, 7.818], [6.707, 10.231, 10.117], [7.422, 9.472, 13.892], [0.012, 2.103, 7.843], [0.002, 6.431, 8.248], [4.516, 6.73, 7.289], [3.172, 1.799, 5.97], [5.078, 5.465, 5.224], [3.427, 1.845, 7.58], [10.26, 4.945, 11.98], [9.503, 3.5, 10.149], [3.462, 0.288, 5.413], [4.916, 3.97, 7.536], [8.903, 8.884, 13.761], [3.615, 8.78, 12.819], [9.313, 2.744, 8.711], [0.647, 5.612, 13.152], [0.502, 9.185, 8.151], [0.209, 9.454, 20.104], [4.208, 4.257, 22.017], [1.732, 2.502, 23.775], [4.541, 6.007, 23.829], [9.791, 2.5, 23.829], [1.732, 6.004, 23.775], [5.241, 4.153, 17.708], [0.74, 4.193, 16.095], [3.098, 9.504, 22.302], [6.981, 9.506, 23.773], [5.686, 7.753, 23.403], [0.434, 4.249, 23.404], [4.208, 0.755, 22.018], [1.681, 7.755, 21.816], [0.434, 7.751, 23.403], [0.939, 8.823, 13.114], [4.448, 9.847, 15.595], [0.437, 0.75, 23.404], [8.349, 9.503, 22.302], [0.362, 8.618, 15.676], [8.041, 0.637, 18.155], [9.461, 0.752, 22.017], [6.174, 0.761, 16.072], [6.931, 7.75, 21.816], [2.688, 0.794, 18.134], [1.732, 9.502, 23.775], [5.135, 7.729, 18.169], [6.982, 6.006, 23.776], [5.531, 2.496, 19.89], [2.758, 9.451, 20.064], [6.7, 4.142, 19.683], [5.589, 5.85, 19.758], [2.679, 2.472, 20.207], [1.44, 7.759, 19.709], [1.335, 4.189, 19.726], [3.097, 6.006, 22.302], [5.684, 0.753, 23.404], [4.54, 9.503, 23.828], [6.979, 2.502, 23.774], [6.543, 7.755, 19.683], [9.291, 9.382, 18.632], [9.792, 6.001, 23.826], [1.681, 4.254, 21.819], [4.316, 6.158, 16.195], [8.348, 2.5, 22.303], [8.348, 6.001, 22.301], [4.538, 2.507, 23.83], [5.561, 9.582, 19.847], [0.22, 2.419, 19.568], [8.082, 2.446, 20.107], [9.458, 4.249, 22.018], [5.391, 0.848, 17.883], [3.098, 2.506, 22.302], [6.931, 0.753, 21.817], [2.502, 3.082, 16.086], [5.683, 4.255, 23.405], [9.209, 2.438, 18.16], [6.928, 4.255, 21.819], [8.062, 5.962, 20.202], [1.681, 0.756, 21.817], [9.459, 7.752, 22.014], [9.285, 6.01, 18.634], [8.038, 9.501, 20.196], [2.898, 6.322, 19.986], [6.679, 0.769, 19.712], [2.617, 7.781, 14.875], [4.21, 7.755, 22.015], [9.791, 9.501, 23.828], [1.381, 0.661, 19.724], [0.281, 5.969, 20.037], [4.19, 5.908, 18.256], [7.973, 7.704, 18.255], [1.076, 4.312, 14.017], [10.444, 7.696, 18.243], [1.444, 0.938, 16.347], [1.239, 6.114, 16.329], [9.83, 1.08, 11.989], [9.2, 4.431, 15.483], [0.098, 0.328, 18.024], [3.72, 0.57, 13.781], [3.932, 2.56, 18.464], [2.732, 4.385, 18.362], [7.66, 2.23, 16.039], [7.444, 0.499, 13.347], [0.761, 2.246, 13.01], [8.824, 2.665, 13.578], [4.534, 4.125, 15.464], [10.377, 2.347, 16.446], [5.249, 9.307, 11.167], [4.901, 7.77, 14.794], [4.077, 9.554, 18.257], [4.937, 1.881, 15.005]]}, "structure_after_r2SCAN": {"cell_angstrom": [10.5, 10.5, 29.0], "elements": "Si Si O O O O Si Si O Si Si Si O O Si O O O O O Si Si Si O Si Si O O Si Si O Si O O O O O Si Si O O O O O O O O O O O Si O Si O O O Si O O O Si O O O O O O O O Si Si O O O O O O O O Hf Hf O Hf Hf O O Hf O O Hf Hf O O O Hf O O O O O O O Hf O O Hf Hf Hf Hf O O Hf Hf O O O Hf Hf O O O O O O Hf O O Hf Hf O O O O Hf O O Hf O O O Hf O Hf O O O Gd O O O O Lu Lu O O O Lu O Gd O Lu Lu Lu O", "tags": "01010001011101111101010101100000111011110001101110110101101000011001101012222211222222211221121212121111111222211221222111212212121221111122111111111111111111111111", "positions_angstrom": [[0.085, 1.847, 6.242], [0.835, 7.741, 8.829], [5.733, 1.923, 8.904], [7.288, 2.01, 11.18], [9.48, 2.924, 5.61], [9.494, 8.159, 6.182], [8.336, 3.964, 6.237], [8.263, 1.443, 12.354], [6.788, 7.422, 5.952], [4.001, 2.462, 11.491], [6.976, 1.222, 9.732], [10.053, 8.168, 13.818], [6.843, 3.628, 5.663], [1.855, 6.303, 12.592], [2.093, 7.862, 13.049], [2.646, 2.499, 12.368], [5.251, 5.833, 13.39], [1.523, 0.678, 14.015], [8.656, 5.58, 6.133], [6.562, 3.937, 14.35], [0.212, 9.227, 6.533], [8.843, 4.592, 11.138], [4.4, 2.756, 8.509], [7.476, 4.592, 12.014], [8.275, 7.118, 6.614], [9.253, 6.844, 9.248], [10.294, 7.803, 10.13], [4.267, 8.167, 5.17], [3.259, 9.254, 5.92], [3.869, 7.798, 8.289], [1.657, 8.867, 5.809], [5.261, 3.991, 5.924], [7.488, 4.097, 17.935], [8.532, 5.881, 10.265], [1.839, 8.135, 17.368], [4.216, 2.88, 5.299], [6.013, 8.636, 13.102], [1.22, 7.549, 15.995], [6.103, 4.566, 12.876], [3.735, 3.036, 9.973], [1.594, 2.156, 5.692], [10.28, 0.24, 6.046], [2.362, 7.375, 8.717], [4.637, 8.021, 9.668], [4.42, 0.863, 11.683], [8.092, 7.309, 8.234], [8.378, 1.414, 8.951], [10.06, 6.553, 13.801], [5.036, 3.489, 12.262], [3.715, 9.208, 7.491], [8.001, 3.298, 14.863], [7.107, 9.519, 15.382], [5.203, 6.975, 5.849], [-0.569, 4.24, 17.85], [8.313, 3.641, 7.818], [6.658, 10.206, 10.086], [7.254, 9.408, 13.777], [0.012, 2.103, 7.843], [-0.002, 6.422, 8.238], [4.516, 6.73, 7.289], [3.172, 1.799, 5.97], [5.078, 5.465, 5.224], [3.427, 1.845, 7.58], [10.193, 4.671, 12.047], [9.479, 3.473, 10.136], [3.462, 0.288, 5.413], [4.916, 3.97, 7.536], [8.645, 8.696, 13.399], [3.439, 8.648, 12.692], [9.313, 2.744, 8.711], [0.557, 5.452, 13.16], [0.502, 9.185, 8.151], [-0.382, 9.295, 19.762], [3.581, 4.11, 21.694], [1.104, 2.354, 23.452], [3.913, 5.859, 23.505], [9.163, 2.352, 23.506], [1.104, 5.857, 23.452], [4.668, 4.002, 17.525], [0.644, 4.011, 16.131], [2.47, 9.356, 21.978], [6.353, 9.358, 23.45], [5.058, 7.605, 23.08], [-0.193, 4.102, 23.081], [3.581, 0.607, 21.695], [1.053, 7.607, 21.493], [-0.194, 7.603, 23.08], [0.719, 8.671, 12.812], [4.391, 9.662, 15.372], [-0.191, 0.602, 23.081], [7.721, 9.355, 21.978], [0.033, 8.59, 15.372], [7.314, 0.464, 17.808], [8.833, 0.604, 21.694], [5.959, 0.568, 16.028], [6.303, 7.603, 21.493], [2.043, 0.586, 17.862], [1.104, 9.354, 23.452], [4.508, 7.576, 17.91], [6.355, 5.858, 23.453], [4.916, 2.352, 19.597], [2.163, 9.295, 19.812], [6.072, 3.992, 19.351], [4.976, 5.706, 19.466], [2.098, 2.376, 19.863], [0.824, 7.617, 19.4], [0.742, 4.074, 19.448], [2.47, 5.859, 21.979], [5.056, 0.605, 23.081], [3.912, 9.355, 23.505], [6.351, 2.354, 23.45], [5.948, 7.586, 19.388], [8.652, 9.213, 18.325], [9.164, 5.853, 23.503], [1.053, 4.106, 21.495], [3.884, 5.954, 15.908], [7.72, 2.352, 21.98], [7.72, 5.854, 21.978], [3.91, 2.359, 23.507], [4.991, 9.421, 19.595], [-0.359, 2.283, 19.329], [7.483, 2.275, 19.759], [8.831, 4.101, 21.695], [4.764, 0.703, 17.646], [2.47, 2.358, 21.978], [6.303, 0.605, 21.494], [2.367, 2.773, 15.926], [5.055, 4.107, 23.082], [8.672, 2.332, 17.828], [6.3, 4.107, 21.496], [7.45, 5.836, 19.888], [1.053, 0.608, 21.494], [8.831, 7.604, 21.691], [8.689, 5.856, 18.327], [7.45, 9.347, 19.888], [2.251, 6.077, 19.655], [6.04, 0.654, 19.426], [2.313, 7.756, 14.724], [3.582, 7.607, 21.692], [9.163, 9.353, 23.505], [0.727, 0.535, 19.435], [-0.335, 5.857, 19.738], [3.622, 5.743, 17.938], [7.349, 7.54, 17.944], [1.05, 4.207, 14.069], [9.836, 7.563, 17.927], [0.827, 0.496, 16.059], [0.853, 6.031, 16.145], [9.744, 1.031, 11.937], [9.047, 4.374, 15.392], [-0.648, 0.251, 17.779], [3.572, 0.434, 13.718], [3.31, 2.377, 18.076], [2.001, 4.249, 17.895], [7.508, 2.144, 15.943], [7.312, 0.4, 13.17], [0.658, 2.223, 12.911], [8.67, 2.575, 13.524], [4.186, 3.887, 15.124], [10.174, 2.244, 16.28], [5.186, 9.304, 11.129], [4.605, 7.581, 14.59], [3.521, 9.427, 18.081], [4.856, 1.717, 14.843]]}, "run_times": ["melt and quench of 2 cells with the learned potential PET-MAD, 64 runs (164 atoms): 4,223 to 5,994 s each on 4 vCPUs (AMD EPYC).", "r²SCAN relaxation in VASP, 128 runs (164 atoms): 2,207 to 19,687 s each on 16 vCPUs (AMD EPYC, Intel Xeon).", "HSE06 single point in VASP, 4 runs (164 atoms): 1,446 to 2,193 s each on 16 vCPUs (AMD EPYC)."]}